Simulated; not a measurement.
{"formula": "La4P3", "space_group": "R-3m", "property": "optical response and colour of a metal", "method": {"name": "r²SCAN+rVV10", "program": "dft", "known_error": "In our tests on 21 metals, its reflectance near 633 nm missed the measured one by 4 percentage points in the median, but by 19 to 28 in copper, TiN and AuAl₂, and in an earlier test by 38 in VN."}, "notes": ["The spectrum is that of independent particles, without local fields or spin–orbit coupling. The free electrons' damping isn't calculated, but taken as 0.1 eV. The transitions between bands are smeared by 0.1 eV, and their lifetimes, which would smooth peaks and dips, are left out.", "A reflectance is a flat surface's at normal incidence, and the colour is that of its mirror reflection in daylight. They and ε are means over polarisations. The film is free-standing and has that mean ε, and the sunlight is AM1.5G. The sphere is far smaller than the wavelength, and a value for a range is a mean over photon energy. The dip is the lowest clear local minimum from 390 to 750 nm, and its place is only rough.", "The lowest plasmon is taken as the first energy at which ε₁ rises through zero with an ε₂ under 2, or under 5 if that zero is sharp. The strongest peak of energy loss can lie far higher. Over 8 eV ε₁ often grazes zero, so the plasmon can be many eV wide, and another zero could have counted. Its energy hasn't been tested against measurement.", "The remaining notes are on the crystal's structure and ground state.", "r²SCAN+rVV10 can give a metal moments that are too large, or that the real one lacks, and can choose the wrong order."], "structure": {"cell": {"a": 4.235, "c": 41.511}, "sites": [["La", "6c", 0, 0, 0.1233], ["La", "6c", 0, 0, 0.3744], ["P", "3a", 0, 0, 0], ["P", "6c", 0, 0, 0.2479]], "relaxed_in": "r²SCAN+rVV10", "starting_structure": "a calculated one from the Alexandria database"}, "values": {"unscreened_plasma_energy_of_free_electrons_eV": 1.72, "least_unscreened_plasma_energy_over_polarisations_eV": 1.28, "polarisation_of_plasmon_and_onset": "across c", "lowest_plasmon_eV": 11.09, "interband_onset_eV": null, "reflectance_percent": {"450 nm": 33, "550 nm": 30, "633 nm": 26, "650 nm": 25}, "permittivity_at_633_nm": {"ε1": 6.8, "ε2": 5.0}, "dip_in_reflectance": {"wavelength_nm": 730, "reflectance_percent": 23}, "interband_ε2": {"0.5 eV": 43, "0.75 eV": 23, "1 eV": 13, "1.25 eV": 9.6, "1.5 eV": 5.8, "2 eV": 5.1, "3 eV": 8.7, "5 eV": 6.3}, "colour_CIELAB": {"L*": 61, "a*": -3, "b*": -5, "C*": 6}, "sunlight_absorbed_by_an_opaque_piece_percent": 64, "daylight_through_a_10_nm_film_percent": 51, "width_of_hyperbolic_range_eV": 0.0, "absorption_of_a_small_sphere_in_water_um2_per_um3": {"400 to 700 nm": 12, "700 to 1350 nm": 11}, "mean_interband_ε2_from_800_to_2500_nm": 17}, "ground_state": {"method": "r²SCAN+rVV10", "program": "dft", "energy_above_hull_meV_per_atom": 37, "magnetic_order": "ferromagnetic"}, "notes_on_the_results": {"notes": ["The free electrons' plasma energy is 1.72 eV (1.9 across c and 1.3 along c). The plasmon is given for light polarised across c, where the crystal conducts best. That polarisation's ε₁ first rises through zero at 0.26 eV, but with an ε₂ of 35 that is too damped to count as a plasmon. The lowest zero that is sharp, or has little loss, is the plasmon at 11.09 eV.", "Up to 8 eV, the mean ε₂ of the transitions between bands has local peaks of 44 at 0.5 eV, 9.9 at 4.1 eV and 6.8 at 6.8 eV. For light polarised across c, the ε₂ of the transitions between bands is already over 1 at 0.3 eV, the lowest energy that is looked at, so no onset is given. A clear window, in which it stays under 1 just above the plasmon, is looked for only where the plasmon lies under 5 eV.", "Between 0.5 and 5 eV, a small sphere of it in water absorbs with its most prominent peak at 1.40 eV, where its cross-section for each volume is 15 μm² per μm³ and ε is −0.03 + 6.5i for the polarisation that absorbs most. By 5 eV that cross-section has risen further, to 68. The sphere's plasmon needs ε₁ near −3.5 and a small ε₂.", "From 1.01 eV to 1.40 eV, ε₁ is negative for one polarisation and positive for another, and that is the widest of several such stretches. But to count as hyperbolic it has to be larger in size than ε₂ in both, and no such range is 0.05 eV wide. Within that stretch it comes nearest at 1.23 eV, where ε is 1.4 + 10i across c and −1.6 + 9.3i along c.", "These are the figures of the magnetic order that is given, and can change much with that order. The plasma energy and colour can be far off if the moments are false. Local fields would change ε most for light polarised perpendicular to its layers. Its magnetic order, with its orbitals, has less symmetry than the structure, and so adds to any difference between polarisations. Domains, or warmth, would average that part out. r²SCAN+rVV10 misplaces the f levels of La, so the transitions from or to them are unreliable.", "The remaining notes are on the crystal's structure and ground state.", "Another structure of this formula, one built by analogy in space group I-43d, lies 21 meV per atom below the crystal."]}, "run_times": {"this_property": ["r²SCAN+rVV10 single point with independent-particle optics (7 atoms, 432 k-points, 137 bands, k·p interpolation between the k-points, spin-polarised): 72 s on 16 vCPUs (AMD EPYC)."]}}